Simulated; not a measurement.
{"formula": "SrSnIrO6", "space_group": "P-31c", "property": "magnetic ordering temperature, exchange couplings and magnons", "method": {"name": "r²SCAN linear response, with a classical Monte Carlo", "program": "The DFT code and UppASD 6.0.2", "known_error": "On insulators it came within a fifth of the measured ordering temperature for 10 of 16 in our first test, but within a quarter for only 3 of 11 in a second, where it gave 0.5 to 5 times the measured one."}, "notes": ["These values belong to the calculated collinear order, which may well not be the real one, and another order would have others.", "The spins are turned slightly, with all the electrons free to relax, and the energy is mapped on E = −Σ J e·e over pairs of unit vectors, so a positive J favours parallel spins.", "The response is on a k-mesh of 64 points, with 372 empty bands and a smearing of 0.05 eV.", "The model leaves out anisotropy, which can hold a collinear order against a small gain.", "The Curie–Weiss temperature is much rougher than an ordering temperature, and can have the wrong sign where couplings compete.", "A coupling's neighbours are the number of such pairs that an atom of its first site has, on average.", "With the same couplings, quantum spins S would have mean-field and Curie–Weiss temperatures (S + 1)/S times as large as these classical ones.", "The values leave out spin–orbit coupling.", "The remaining notes are on the crystal's structure and ground state.", "The magnetic orders were compared without spin–orbit coupling, which is strong on Ir, and can change which is lowest.", "r²SCAN can choose the wrong magnetic order, or give one to a crystal that really has none."], "caution": "Some of these results are doubtful; see the notes after them.", "structure": {"cell": {"a": 5.324, "c": 10.636}, "sites": [["Sr", "2b", 0, 0, 0], ["Sn", "2c", "1/3", "2/3", 0.25], ["Ir", "2d", "2/3", "1/3", 0.25], ["O", "12i", 0.0195, 0.3833, 0.6477]], "relaxed_in": "r²SCAN", "starting_structure": "a calculated one from the Alexandria database"}, "values": {"neel_temperature_K": null, "mean_field_temperature_K": null, "curie_weiss_temperature_K": -250, "model_keeps_the_order": false, "magnon_bandwidth_meV": null, "mean_spins_with_what_they_induce_μB": {"Ir": 2.83}, "chief_couplings": [{"pair": "Ir–Ir", "distance_Å": 5.32, "neighbours": 6, "spins": "67% opposed", "J_meV": -10.3}, {"pair": "Ir–Ir", "distance_Å": 6.14, "neighbours": 6, "spins": "33% opposed", "J_meV": {"from": -0.5, "to": -0.2}}, {"pair": "Ir–Ir", "distance_Å": 8.13, "neighbours": 6, "spins": "opposed", "J_meV": -0.27}]}, "ground_state": {"method": "r²SCAN", "program": "dft", "energy_above_hull_meV_per_atom": 29, "magnetic_order": "antiferromagnetic", "kind_of_order_is_decided_in_this_method": false}, "notes_on_the_results": {"notes": ["In this calculation it is an insulator. The moment on O (0.18 μB) counts as induced, and not as a spin.", "All of one atom's couplings add up to: Ir +16.1 meV. In such a sum each counts as positive where it favours this order. The model fades them out between 7 and 14 Å, and each sum is of the faded ones, though the chief couplings are given whole. Pairs that the crystal's symmetry relates have different couplings in this order, which no Heisenberg model on a rigid lattice would give. The couplings are therefore averaged, and then add up to: Ir +22.3 meV. In the model, parallel spins lie 44 meV per spin above this order, with the structure held.", "Cooled in UppASD, the model ends in a spiral or canted state, 3.8 meV per spin below this order. That gain is 25.5% of the cooled state's energy. In that state the Ir–Ir pairs at 5.32 Å that are parallel in this order have a mean cosine of −0.50, and the Ir–Ir pairs at 5.32 Å that are opposed in this order have a mean cosine of −0.50. That is for the averaged couplings. With those that were calculated, a small turn lowers this order's energy markedly, so a canted state or another order may lie lower.", "In a classical Monte Carlo (UppASD) the cooled state orders at 35 K, against 116 K in mean field. Since that state isn't the collinear order that was calculated, neither of its temperatures is given as a value. Couplings from small turns may not hold so far from the calculated order, so they suggest only that turning some spins would lower it. In two directions or three the order has next to no stiffness against a slow twist, since its couplings are weak there, or cancel. The Monte Carlo's figure then rests on what little holds the order together, and on the shape of the sample that was simulated, so it isn't given as a value. Whether and where the real crystal orders would also depend on quantum fluctuations and on the anisotropy, which is left out.", "The remaining notes are on the crystal's structure and ground state.", "The magnetic order is undecided, since the states that were compared may fill their orbitals differently.", "Without a U, the gap in r²SCAN of a compound with moments on an open d shell can be several times too narrow."]}, "run_times": {"this_property": ["r²SCAN single point (36 atoms, 36 k-points, spin-polarised, light settings): 18 s on 16 vCPUs (AMD EPYC).", "r²SCAN single point with exchange couplings (36 atoms, 64 k-points, spin-polarised): 29 min on 16 vCPUs (AMD EPYC).", "UppASD, classical Heisenberg Monte Carlo temperature scan with the model's ground state (4 spins and 148 couplings per cell, supercells of some thousands of spins): 42 s on 16 vCPUs (AMD EPYC).", "Together these used 8.0 vCPU-hours."]}}